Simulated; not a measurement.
{"formula": "Nb2Mn3Ir", "space_group": "P6_3/mmc", "property": "magnetic ground state among collinear orders", "method": {"name": "r²SCAN", "program": "dft", "known_error": "On metals of V to Ni other than oxides and halides in our tests, it told rightly whether a magnet has a net moment or is an antiferromagnet in 82 of 96, made strong magnets' net moments 14% too large on average, and gave moments to 13 of 22 that have no magnetic order. Its competing phases and elements may have used any of our builds. Put on one zero, their energies agreed within 0.13 meV per atom in nine of ten, but about one magnetic run in fifty ended in another state."}, "notes": ["The moments are spins alone, and a site's is that within a sphere whose radius is about 0.4 of its atom's shortest bond.", "The values with spin–orbit coupling rest on a further run, with no atom moved and the spins started along c. All the others leave it out.", "Plain r²SCAN's moments in the antiferromagnetic metals that we tested were about right where the measured ones are large, but 1 to 2 μB too high where those are about 2 μB or less. Plain r²SCAN also gives moments, small or large, to many metals that have no magnetic order.", "r²SCAN's large moments on Mn made several metals' volumes over 5% too large in our tests."], "caution": "Some of these results are doubtful; see the notes after them.", "structure": {"cell": {"a": 4.997, "c": 8.251}, "sites": [["Nb", "4f", "1/3", "2/3", 0.0648], ["Mn", "6h", 0.8286, 0.6572, 0.25], ["Ir", "2a", 0, 0, 0]], "relaxed_in": "r²SCAN", "starting_structure": "a calculated one, made by putting other elements into a structure from the Materials Project or the Crystallography Open Database and relaxing it with the learned potential PET-OMat"}, "values": {"magnetic_order": "antiferromagnetic", "kind_of_order_is_decided_in_this_method": true, "net_moment_μB_per_formula_unit": 0.0, "site_moments_μB": {"Nb": [0.13, -0.13], "Mn": [3.05, -3.05, 2.99, -2.99, 2.9, -2.9]}, "with_spin_orbit": {"sizes_of_spin_moments_μB": {"Mn": {"from": 2.9, "to": 3.05}}}, "without_it_on_the_same_k_points": {"sizes_of_spin_moments_μB": {"Mn": {"from": 2.9, "to": 3.06}}}, "list_of_orders": [{"order": "the ground state's order (spins opposed in 2/3 of the Mn–Mn pairs at 2.47 Å, 2/3 at 2.55 Å, 2/3 at 4.34 Å, 1/3 at 4.35 Å, 2/3 at 4.99 Å and half at 5.03 Å)", "energy_meV_per_magnetic_atom": -125}, {"order": "spins opposed in 2/3 of the Mn–Mn pairs at 2.47 Å, 2/3 at 2.55 Å, 2/3 at 4.34 Å, 2/3 at 4.35 Å, none at 4.99 Å and none at 5.03 Å", "energy_meV_per_magnetic_atom": -82}, {"order": "spins opposed in 2/3 of the Mn–Mn pairs at 2.47 Å, 2/3 at 2.55 Å, 2/3 at 4.34 Å, 2/3 at 4.35 Å, 1/3 at 4.99 Å and 1/12 at 5.03 Å", "energy_meV_per_magnetic_atom": -81}, {"order": "spins opposed in 2/3 of the Mn–Mn pairs at 2.47 Å, none at 2.55 Å, none at 4.34 Å, 2/3 at 4.35 Å, 2/3 at 4.99 Å and half at 5.03 Å", "energy_meV_per_magnetic_atom": -80}, {"order": "parallel spins on Mn with Nb opposed", "energy_meV_per_magnetic_atom": 0}]}, "ground_state": {"method": "r²SCAN", "program": "dft", "energy_above_hull_meV_per_atom": 5}, "notes_on_the_results": {"notes": ["By their coarse meshes of k-points, the list's energies can be several meV off.", "Spins are opposed in 2/3 of the Mn–Mn pairs at 2.43 Å and in 2/3 at 2.57 Å.", "This is the lowest state found from 18 collinear starts. The list's distances and energies, per Mn, are from rougher runs with fewer k-points, on the structure relaxed from parallel spins. With the two compared states relaxed and with the full k-points, this state lies 185 meV per Mn below the state whose large Mn spins are parallel. The list leaves out further states, from −78 up.", "In its magnetic order, a distortion strains the crystal by up to 1.4% and shifts atoms by up to 0.09 Å, which is averaged out in the structure that is given."]}}